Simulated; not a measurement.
{"formula": "CaRhPdSn2", "space_group": "P4/nmm", "property": "orbital make-up of the electronic states", "method": {"name": "r²SCAN, with Löwdin's projections of the states", "program": "our DFT code", "known_error": "In our tests on 61 crystals, our DFT code and VASP agreed within 0.05 eV on a centre and 1 point on a share nine times in ten, but another choice of orbitals often changes a share by 10 to 60% of itself, and typically moves a centre by 0.1 eV, or by 0.3 for an early metal's d and 0.7 for a metal's p."}, "notes": ["Our DFT code projects the states on free atoms' orbitals, made orthogonal by Löwdin's method, and our own script averages over energy, so counts and shares are approximate.", "A shell's centre is the mean energy of the middle 80% of its filled states, over all its element's atoms, and its marks are the means around their 10% and 90% points. Its count includes its share of the bonds, so a formally empty shell has one too.", "Energies are from the Fermi level, and states are counted down to −12 eV, or −17 for Sn 5s and Sn 5p. A shell may have gaps between its marks, so its centre is a mean and needn't be a level. Weight in a distant band can pull a mark far out, and the centre too.", "Densities of states are of both spins, and are converged to about 5%, except beside narrow peaks and in dips. Those at the Fermi level are averaged over about 0.1 eV, so beside a steep edge they take in its tail.", "The rest of the states lies in shells that aren't named, such as most elements' outer s, or in no orbital, as between the atoms. Most metals' empty p shells aren't projected on, so their neighbours' counts and shares take in part of that weight.", "The empty d shell of Ca is projected on for the shares, and not for the counts.", "The d shell of Ca is wide enough to take in part of the neighbours' states, so its weight at the Fermi level can be too high.", "These states are calculated without spin–orbit coupling, which would split Sn 5p."], "structure": {"origin_choice": 2, "cell": {"a": 4.397, "c": 11.22}, "sites": [["Ca", "2c", 0.25, 0.25, 0.2412], ["Rh", "2a", 0.75, 0.25, 0], ["Pd", "2c", 0.25, 0.25, 0.6411], ["Sn", "2b", 0.75, 0.25, 0.5], ["Sn", "2c", 0.25, 0.25, 0.8756]], "relaxed_in": "r²SCAN", "starting_structure": "a calculated one from the Open Quantum Materials Database"}, "values": {"filled_shells": {"Rh 4d": {"electrons_per_atom": 8.5, "centre_eV": -2.39, "lower_mark_eV": -4.0, "upper_mark_eV": -1.2}, "Pd 4d": {"electrons_per_atom": 9.4, "centre_eV": -3.41, "lower_mark_eV": -4.7, "upper_mark_eV": -2.0}, "Sn 5s": {"electrons_per_atom": 1.4, "centre_eV": -7.7, "lower_mark_eV": -9.7, "upper_mark_eV": -2.4}, "Sn 5p": {"electrons_per_atom": 2.9, "centre_eV": -3.06, "lower_mark_eV": -5.8, "upper_mark_eV": -0.6}}, "states_at_the_fermi_level_per_eV_per_atom": 0.36, "mean_states_per_eV_per_atom_in_ranges_from_the_fermi_level": {"−1.5 to 0 eV": 0.57, "−0.3 to 0 eV": 0.37, "0 to 0.3 eV": 0.33, "0 to 1.5 eV": 0.44}, "shares_at_the_fermi_level_percent": {"Sn 5p": 43, "Ca 3d": 16, "Rh 4d": 16, "Pd 4d": 12, "Sn 5s": 6, "the rest": 8}, "states_at_the_fermi_level_per_eV_per_atom_of_its_element": {"Ca 3d": 0.29, "Rh 4d": 0.29, "Pd 4d": 0.21, "Sn 5s": 0.052, "Sn 5p": 0.39}}, "ground_state": {"method": "r²SCAN", "program": "our DFT code", "energy_above_hull_meV_per_atom": 10, "magnetic_order": "none"}, "notes_on_the_results": {"notes": ["Within 1.5 eV of the Fermi level the density of states, per eV and atom and averaged over about 0.1 eV, is highest (1.05) at −1.40 eV. Within 1.5 eV of the Fermi level it is lowest (0.32) at +0.20 eV."]}, "run_times": {"this_property": ["Our DFT code, r²SCAN single point with density of states, 2 runs (10 atoms, 256 k-points, 1,350-point k-mesh for the density of states): 18 to 22 s each on 16 vCPUs (AMD EPYC).", "Of these, the runs added for the analysis of the shells (methods run: r²SCAN) used 5.9 vCPU-minutes.", "Of these, the runs added for the analysis of the Fermi level (methods run: r²SCAN) used 4.8 vCPU-minutes.", "A calculation may also rest on runs that weren't added for it."]}}